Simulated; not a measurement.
{"formula": "Ba3AsN", "space_group": "P6_3/mmc", "property": "orbital make-up of the electronic states", "method": {"name": "r²SCAN+rVV10, with Löwdin's projections of the states", "program": "our DFT code", "known_error": "In our tests on 61 crystals, our DFT code and VASP agreed within 0.05 eV on a centre and 1 point on a share nine times in ten, but another choice of orbitals often changes a share by 10 to 60% of itself, and typically moves a centre by 0.1 eV, or by 0.3 for an early metal's d and 0.7 for a metal's p."}, "notes": ["Our DFT code projects the states on free atoms' orbitals, made orthogonal by Löwdin's method, and our own script averages over energy, so counts and shares are approximate.", "A shell's centre is the mean energy of the middle 80% of its filled states, over all its element's atoms, and its marks are the means around their 10% and 90% points. Its count includes its share of the bonds, so a formally empty shell has one too.", "What a shell has below the lowest energy that is counted, as in the 2s bands of N, O and F, is left out, so its count can be short.", "Energies are from the valence-band top, and states are counted down to −12 eV, or −17 for Ba 5p and As 4s. A shell may have gaps between its marks, so its centre is a mean and needn't be a level. Weight in a distant band can pull a mark far out, and the centre too.", "The shares of the highest filled and the lowest empty state are means over any states that are degenerate with them. Those within 0.3 eV can differ, since a flatter band nearby can outweigh that state.", "The rest of the states lies in shells that aren't named, such as most elements' outer s, or in no orbital, as between the atoms. Most metals' empty p shells aren't projected on, so their neighbours' counts and shares take in part of that weight.", "The empty d shell of Ba is projected on for the shares, and not for the counts.", "The d shell of Ba is wide enough to take in part of the neighbours' states, so its weight in the filled states can be too high.", "These states are calculated without spin–orbit coupling, which would split Ba 5p."], "caution": "The crystal's structure or ground state is in some doubt; see the notes after the results.", "values": {"filled_shells": {"Ba 5p": {"electrons_per_atom": 5.9, "centre_eV": -13.18, "lower_mark_eV": -14.2, "upper_mark_eV": -12.1}, "As 4s": {"electrons_per_atom": 1.8, "centre_eV": -9.03, "lower_mark_eV": -9.2, "upper_mark_eV": -9.0}, "As 4p": {"electrons_per_atom": 4.8, "centre_eV": -1.04, "lower_mark_eV": -1.8, "upper_mark_eV": -0.5}, "N 2p": {"electrons_per_atom": 4.7, "centre_eV": -1.3, "lower_mark_eV": -1.8, "upper_mark_eV": -0.7}}, "shares_within_0.3_eV_of_the_valence_band_top_percent": {"As 4p": 45, "N 2p": 40, "Ba 5d": 9, "the rest": 6}, "shares_within_0.3_eV_of_the_conduction_band_bottom_percent": {"Ba 5d": 92, "As 4p": 3, "As 4s": 1, "the rest": 4}, "shares_of_the_highest_filled_state_percent": {"N 2p": 49, "As 4p": 45, "the rest": 6}, "shares_of_the_lowest_empty_state_percent": {"Ba 5d": 96, "As 4p": 1, "the rest": 3}}, "structure": {"cell": {"a": 7.27, "c": 6.51}, "sites": [["Ba", "6h", 0.8351, 0.6702, 0.25], ["As", "2c", "1/3", "2/3", 0.25], ["N", "2a", 0, 0, 0]], "relaxed_in": "r²SCAN+rVV10", "starting_structure": "a calculated one from the Open Quantum Materials Database"}, "ground_state": {"method": "r²SCAN+rVV10", "program": "our DFT code", "energy_above_hull_meV_per_atom": 0, "magnetic_order": "none"}, "notes_on_the_results": {"notes": ["The highest energy at which Ba 5p holds most of the states is −12.44 eV, and the next band begins 1.20 eV above that.", "The remaining notes are on the crystal's structure and ground state.", "At its size, the gap in r²SCAN+rVV10 is typically 20 to 40% too narrow, by our tests, and can be under half the real one."]}, "run_times": {"this_property": ["Our DFT code, r²SCAN+rVV10 single point with density of states, 2 runs (10 atoms, 4×4×4 k-mesh, 9×9×9 k-mesh for the density of states): 15 s each on 16 vCPUs (AMD EPYC).", "Of these, the runs added for the analysis of the shells (methods run: r²SCAN+rVV10) used 4.0 vCPU-minutes.", "Of these, the runs added for the analysis of the band edges (methods run: r²SCAN+rVV10) used 4.0 vCPU-minutes.", "A calculation may also rest on runs that weren't added for it."]}}